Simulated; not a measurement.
{"material": "amorphous Ge₃₄As₃₀Te₂₂Se₁₄", "nominal_atomic_percent": {"As": 30.0, "Ge": 34.0, "Se": 14.0, "Te": 22.0}, "how_its_cells_were_made": "A learned potential (a NEP) cooled 6 melts of about 100 atoms (starting temperature 1200 K) at 0.7 K/ps, under 0.3 GPa, and another, PET-MAD, annealed them. VASP, in r²SCAN+rVV10 without spin, then relaxed each glass's atoms and volume at 0 K. The melts were cooled under a load, which was chosen to bring six trial glasses near their measured densities. So fast a quench leaves more disorder than a real glass has, and the composition may really crystallise or unmix.", "cells": 6, "density": {"method": "The volume that VASP's r²SCAN+rVV10 gave after the learned potential's quench.", "known_error": "It was about 4% under the measured density in 32 chalcogenide glasses and films.", "g_per_cm3": 5.09}, "thermal_conductivity": {"method": "Calculated by the harmonic theory of Allen and Feldman, in r²SCAN+rVV10 without spin, by our plane-wave PAW DFT code. That relaxed each cell's atoms again at its volume, to 0.003 eV/Å, and found its force constants by perturbation theory, at 300 eV and Γ. They were interpolated to 4×4×4 wavevectors, with the long-ranged forces of the Born charges. Those forces are left out in cells 3, 4 and 5, where the filled and empty levels at that k-point, which may be a defect's, lie within 0.5 eV, and the levels there are smeared by 0.05 eV. A mode's diffusivity sums its couplings to the others by the heat flux, and we gave that sum's delta function a Gaussian's standard deviation of 0.4 to 0.42 meV, which is four spacings of the lower half of the modes. The modes have Bose–Einstein statistics, and the structure is frozen at every temperature. Anharmonicity, the long free paths of sound waves, any electrons' heat and a film's interfaces are left out.", "known_error": "It usually reads low, and it failed its check on changes. For about 35 chalcogenide glasses and films at room temperature, it gave a median of about 0.75 of the measured value, and 0.6 to 1.15 for eight in ten. Most bulk selenides read about 0.7, as did Ge₂Sb₂Te₅, the best-measured film, while one laboratory's films and two Te-rich glasses mostly read high. It followed the changes among bulk Ge–Ga–Se glasses, but among like tellurides it did worse than assuming none. Other temperatures are unchecked, and many such glasses soften or crystallise below 600 K.", "numerical_tests": "In tests on about ten chalcogenide cells, another k-point moved the value at 300 K by up to 4%, and the recommended 500 eV by about 1% at most. Leaving out the Born charges' forces lowered it by 2 to 6%. VASP's force constants, with our own sum, gave 7% more in one cell. Twice the atoms moved GeSe₂'s by −1 ± 3%.", "at_300_k_w_per_m_k": 0.166, "its_standard_error_over_the_cells": 0.003, "by_cell_at_300_k_w_per_m_k": {"1": 0.158, "2": 0.163, "3": 0.173, "4": 0.174, "5": 0.169, "6": 0.158}, "thermal_diffusivity_at_300_k_mm2_per_s": 0.118, "by_temperature_w_per_m_k": {"100 K": 0.15, "150 K": 0.159, "200 K": 0.163, "250 K": 0.165, "300 K": 0.166, "400 K": 0.167, "500 K": 0.167, "600 K": 0.168}}, "minimum_thermal_conductivity": {"method": "Cahill and Pohl's formula, for comparison, with the speeds of sound from Voigt's averages of VASP's r²SCAN+rVV10 elastic constants. For those a learned potential proposed how the ions follow a strain.", "known_error": "It reads high. For about 35 chalcogenides, the value at 300 K was a median 1.3 times the measured one, and 1.1 to 2.1 for eight in ten. Such cells' Young's moduli average about 14% under the measured ones, so the speeds are probably a little low.", "longitudinal_and_transverse_speeds_km_per_s": [2.74, 1.54], "at_300_k_w_per_m_k": 0.34, "at_high_temperature_w_per_m_k": 0.35}, "thermodynamics": {"method": "Our harmonic sums over the same r²SCAN+rVV10 modes of our DFT code, at constant volume.", "known_error": "They weren't checked against measurements. They leave out anharmonicity, expansion, the glass transition and the configurational entropy.", "heat_capacity_j_per_g_k": {"100 K": 0.205, "150 K": 0.243, "200 K": 0.261, "250 K": 0.27, "300 K": 0.276, "400 K": 0.281, "500 K": 0.284, "600 K": 0.286}, "vibrational_entropy_at_300_k_j_per_k_and_mole_of_atoms": 40.9, "zero_point_energy_mev_per_atom": 25.7}, "vibrations": {"method": "Our sums over the same harmonic r²SCAN+rVV10 modes and Allen–Feldman diffusivities of our DFT code, with the cells pooled. A participation ratio is 1 where all atoms share a mode's energy equally.", "known_error": "They weren't checked against measurements. In four cells of various glasses, VASP's wavenumbers agreed within about 5 cm⁻¹ (root mean square). So small a cell describes the lowest band poorly, and overstates a localised mode's participation ratio.", "columns": ["per cent of the modes", "their mean diffusivity in mm²/s", "per cent of the conductivity at 300 K", "their mean participation ratio at Γ", "per cent of the infrared intensity at Γ, by the Born charges of cells 1, 2 and 6"], "by_wavenumber_per_cm": {"0 to 20": [1.3, 0.691, 8.0, 0.27, 0.1], "20 to 40": [7.2, 0.336, 21.3, 0.39, 2.1], "40 to 60": [10.9, 0.237, 22.9, 0.43, 3.5], "60 to 80": [11.8, 0.178, 18.5, 0.46, 4.8], "80 to 100": [10.4, 0.134, 12.2, 0.46, 5.6], "100 to 120": [7.2, 0.091, 5.7, 0.37, 3.9], "120 to 140": [5.1, 0.047, 2.1, 0.24, 6.0], "140 to 160": [5.6, 0.037, 1.7, 0.19, 11.6], "160 to 180": [5.7, 0.032, 1.5, 0.18, 10.9], "180 to 200": [5.7, 0.022, 1.1, 0.13, 8.9], "200 to 220": [7.2, 0.024, 1.4, 0.16, 11.7], "220 to 240": [8.5, 0.026, 1.8, 0.16, 12.1], "240 to 260": [7.4, 0.02, 1.2, 0.13, 8.1], "260 to 280": [4.4, 0.013, 0.5, 0.08, 6.8], "280 to 300": [1.3, 0.003, 0.0, 0.04, 3.2], "300 to 320": [0.1, 0.001, 0.0, 0.02, 0.6]}}, "dielectric_response": {"method": "Perturbation theory in r²SCAN+rVV10 by our DFT code, on one shifted k-point, with the ions' part from the harmonic modes at Γ. One soft mode can dominate that part in a cell, so these are medians over cells 1, 2 and 6.", "known_error": "These weren't checked against measurements, and defect levels in a quenched cell's gap can inflate them. In 99 chalcogenide cells the electronic constant was a median 6% above that of a method in VASP, and the static one 9%. In cells 1, 2 and 6, the program warned that the k-points may be too few for this response.", "electronic_dielectric_constant": 15.3, "static_dielectric_constant": 23.4, "mean_born_charges_e": {"As": -0.18, "Ge": 1.88, "Se": -2.09, "Te": -1.34}}, "run_times": ["r²SCAN+rVV10 relaxation, perturbation theory with a field and Allen–Feldman sums in our DFT code, 3 runs (100 atoms): 907 to 954 s each on 16 vCPUs (AMD EPYC).", "r²SCAN+rVV10 relaxation, perturbation theory and Allen–Feldman sums in our DFT code, 3 runs (100 atoms): 806 to 1,004 s each on 16 vCPUs (AMD EPYC)."]}